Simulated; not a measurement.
{"property": "adsorption energy", "adsorbate": "SiMe4", "adsorbate_name": "tetramethylsilane", "adsorbate_formula": "C4H12Si", "surface": "bare TiN(100)", "series": ["Adsorption of trimethylsilyl compounds, Me3SiX, on bare TiN(100), changing the group X", "Adsorption of the methylchlorosilanes on bare TiN(100), changing the number of Cl", "Adsorption of the methylsilanes on bare TiN(100), changing the number of methyl groups", "Adsorption of the compounds SiX4 on bare TiN(100), changing the ligands", "Adsorption of SiMe4 on the metals, nitrides and oxides that meet in selective deposition, changing the surface"], "definition": "The energy of the slab with one adsorbate, less those of the relaxed clean slab and the free adsorbate, so that a negative one means binding. It has no zero-point, thermal or spin–orbit term.", "method": "Plane-wave PAW DFT, with a dipole correction and Gaussian smearing of 0.2 eV, extrapolated to none. r²SCAN+rVV10 relaxed the slabs at a cutoff of 570 eV with a shifted 2×2 mesh, and their energies are single points with a Γ-centred 3×3 mesh. rev-vdW-DF2 and vdW-DF2 each relaxed the lowest structure and its references again, with no search of its own (so a looser form may be lower in it) and with the slab scaled to its own lattice, at 510 eV (570 for vdW-DF2). The free adsorbate is in a box, at Γ with 0.01 eV of smearing, relaxed from a conformer that the learned potential OrbMol chose. The DFT code's cutoffs are the middle of a smooth edge, and its single points have its search for lower electronic states. The slab's runs have no spin.", "slab": "The slab was cut from the bulk crystal, with 4 atomic layers. The lowest 2 are held at the bulk's places. Its cell has 52 Ti and 52 N, and one adsorbate on one side, which is 0.86 per nm².", "search": "The learned potential PET-MAD with D3 and another learned potential proposed poses from 240 starts and 48 further moves. DFT took a few steps in 10 trials, and went on to relax 4. The search was for the whole molecule, and didn't look for its reactions, whose products may lie much lower. Starts were put in contact, so a barrier may lie between the gas and a structure here.", "known_errors": "Against 5 measured energies of small molecules on RuO₂, IrO₂ and TiN, r²SCAN+rVV10 failed our check. It missed them by 0.47 eV on average (41% of their mean), mostly binding too strongly. The other methods' errors in the energies were 31% in rev-vdW-DF2, 17% in vdW-DF2 and 36% in RPBE. None of those adsorbates had Si. Against the RPA on its own structures, on Cu, Ru, Mo and TiN, r²SCAN+rVV10 bound molecules more strongly by 0.42 eV on average (44%, in 38 cases), and atoms and radicals by 0.45 eV (12%, in 17). rev-vdW-DF2 did so by 21% and 13%. In 70 random cases, two searches that were at least as thorough as this one differed by over 0.05 eV in five (by up to 1.2 eV, or about 50%), and in a sixth only one of them found a minimum with the molecule whole. So a lower structure is missed in a few per cent or more. In 25 cases, 1.3 to 2 times the area moved the energy by 0.02 eV on average (1%), and 0.19 at most. On ten metallic faces two more held layers moved CO's and O's energies by 0.06 eV on average (2%), and by 0.13 at most. ", "adsorption_energy_eV": {"r²SCAN+rVV10": -0.56, "rev-vdW-DF2": -0.44, "vdW-DF2": -0.39}, "agreement": "The 3 functionals agree on the sign. They span 0.17 eV, or 30% of r²SCAN+rVV10's value.", "log10_of_the_desorption_rate_per_s": {"about": "Only an estimate, which takes the binding energy for the barrier. Its prefactor of 1e16 per second is assumed, and could be off by two or three powers of ten. Each 0.1 eV of error in the energy is about another, and r²SCAN+rVV10 mostly binds too strongly, so the true rate is probably higher, and may lie outside the range. A reaction may come first.", "150 °C": {"r²SCAN+rVV10": 9, "range_over_the_functionals": [9, 11]}, "300 °C": {"r²SCAN+rVV10": 11, "range_over_the_functionals": [11, 13]}}, "in_r²SCAN+rVV10": {"geometry": {"about": "A bond here is a distance within 0.4 Å of the sum of two covalent radii, or 0.3 Å with H, and a partial one within about 0.7 Å.", "binding": "Its H is near enough to the surface's Ti for a long or partial bond.", "bonds_to_the_surface": {"adsorbate H (which had bonds to 1 C) to surface Ti (which had 5 N among its neighbours)": {"ang": [2.44], "bond_index_ICOBI": [0.02]}}, "height_of_its_lowest_C_over_the_outermost_N_and_Ti_ang": 3.0, "largest_move_in_the_slab_but_for_H_ang": {"Ti": 0.02}, "shortest_distance_to_its_periodic_images_ang": 6.48}, "parts_of_the_energy_eV": {"straining_the_slab": 0.01, "straining_the_adsorbate": 0.07, "between_its_periodic_images_without_the_slab": 0.0, "joining_the_two_in_those_shapes": -0.64}, "rVV10's_term_within_the_whole_eV": -0.39, "bader_charges_e": {"net_on_the_adsorbate's_atoms": -0.06, "at_its_closest_bonds_before_and_after": {"adsorbate H (which had bonds to 1 C)": [0.0, -0.01], "surface Ti (which had 5 N among its neighbours)": [1.84, 1.84]}}, "dipole_of_the_free_adsorbate_debye": 0.0, "work_function_clean_and_covered_eV": [2.78, 2.55], "d_band_centre_of_the_clean_site_from_the_fermi_level_eV": {"Ti": 0.83}, "other_relaxed_structures": [{"binding": "No atom of it is within bonding distance of the surface, and it has no ordinary hydrogen bond.", "energy_from_the_same_zero_eV": -0.54}], "structure": {"about": "In Å, from the slab's nearest atom, with z along the outward normal.", "cell_ang": [[10.77, 0.0, 0.0], [0.0, 10.77, 0.0], [0.0, 0.0, 27.0]], "adsorbate": ["Si 1.38 0.85 3.97", "C 0.03 -0.08 3.05", "H -0.54 -0.75 3.71", "H 0.47 -0.73 2.28", "H -0.69 0.60 2.59", "C 2.92 -0.20 4.04", "H 3.28 -0.43 3.02", "H 3.74 0.30 4.56", "H 2.74 -1.15 4.54", "C 1.76 2.46 3.07", "H 2.51 2.29 2.29", "H 2.18 3.21 3.74", "H 0.86 2.89 2.62", "C 0.78 1.24 5.70", "H 0.54 0.33 6.25", "H -0.13 1.86 5.67", "H 1.53 1.79 6.26"], "nearest_atoms_of_the_slab": ["Ti 0.00 0.00 0.00", "Ti 1.66 2.49 0.00", "N 0.42 -2.08 0.12", "N 3.74 2.90 0.12", "N -0.42 2.08 0.13", "N 2.08 0.41 0.13", "N -2.07 -0.42 0.13", "N 1.25 4.56 0.13", "Ti 4.15 0.83 -0.02", "Ti 2.49 -1.66 -0.02", "N 4.56 -1.24 0.13", "Ti -2.49 1.66 -0.02", "Ti -0.83 4.15 -0.02", "Ti -1.66 -2.49 -0.02", "Ti 3.32 4.98 -0.02"]}}, "as_the_other_functionals_relaxed_it": {"rev-vdW-DF2": {"lattice_longer_by_percent": 0.1, "binding": "No atom of it is within bonding distance of the surface, and it has no ordinary hydrogen bond.", "distance_from_its_H_to_Ti_ang": 2.65}, "vdW-DF2": {"lattice_longer_by_percent": 2.5, "binding": "No atom of it is within bonding distance of the surface, and it has no ordinary hydrogen bond.", "distance_from_its_H_to_Ti_ang": 2.62}}, "orbital_levels_from_the_vacuum_eV": {"about": "An empty level within 1.2 eV of the vacuum is left out.", "r²SCAN+rVV10": {"free_adsorbate": {"highest_filled": -7.26}}}, "runs_below": "They are those on the slab with its adsorbate, and any that ran out of memory. The references' had like inputs, and are left out with their warnings. The first steps were stopped after six on purpose, which the DFT code can call a failure.", "run_times": ["relaxations with a learned potential, and not DFT (121 atoms): 56 s on one shared H100.", "search for poses with the learned potential PET-MAD-S 1.6.0 and D3 (121 atoms): 1,527 s on 16 vCPUs (AMD EPYC).", "r²SCAN+rVV10 first steps from several poses in the DFT code, 3 runs (121 atoms): 891 to 2,795 s each on 8 vCPUs (AMD EPYC, Intel Xeon).", "r²SCAN+rVV10 relaxation, 4 runs (121 atoms): 107 to 763 s each on 8 vCPUs (AMD EPYC, Intel Xeon).", "r²SCAN+rVV10 single point, 3 runs (121 atoms): 219 to 381 s each on 16 vCPUs (AMD EPYC).", "run in the DFT code that needed more memory: 362 s on 8 vCPUs (AMD EPYC).", "rev-vdW-DF2 relaxation (121 atoms): 693 s on 8 vCPUs (AMD EPYC).", "rev-vdW-DF2 single point (121 atoms): 63 s on 16 vCPUs (AMD EPYC).", "vdW-DF2 relaxation (121 atoms): 840 s on 8 vCPUs (AMD EPYC).", "vdW-DF2 single point (121 atoms): 67 s on 16 vCPUs (AMD EPYC)."]}